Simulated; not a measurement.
{"formula": "LaVGe3", "space_group": "P6_3/mmc", "property": "shifts of the vibrations at Γ with pressure", "method": {"name": "harmonic modes at Γ, from force constants by displacements in r²SCAN, in cells with 2% less and more volume, with the shape and atoms relaxed, in the same magnetic order", "program": "The DFT code, with our own scripts for the modes and their slopes", "known_error": "In our only test on a metal, Sb, the slope was nearly twice the measured one, while in 14 insulators without moments, half of 62 measured slopes, all under 10 cm⁻¹ per GPa, were met within 0.4."}, "notes": ["A Grüneisen parameter is −d ln ν/d ln V, and a slope is that times the frequency over the bulk modulus, both at zero pressure and 0 K.", "In our tests, two codes' Grüneisen parameters differed by up to 0.15 for lines above 170 cm⁻¹, and mostly by up to 0.4 for those from 90 to 150, and none under 90 was compared. For a line near 90 cm⁻¹ that pressure softens fast, they were −5.9 and −4.4.", "In our tests on 20 non-magnetic metals in r²SCAN, 1.5 times the k-points along each axis changed the highest line's Grüneisen parameter by 3% or less in 18, and by 10 and 14% in the other two.", "The k-points can move a metal's low modes far: in our tests a denser mesh raised one by half in one metal, and made a large imaginary one real in another.", "The remaining notes are on the crystal's structure and ground state.", "r²SCAN can give a metal moments that are too large, or that the real one lacks, and can choose the wrong order."], "caution": "Some of these results are doubtful; see the notes after them.", "structure": {"cell": {"a": 6.26, "c": 5.814}, "sites": [["La", "2c", "1/3", "2/3", 0.25], ["V", "2a", 0, 0, 0], ["Ge", "6h", 0.803, 0.606, 0.25]], "relaxed_in": "r²SCAN", "starting_structure": "a calculated one from the Materials Project"}, "values": {"highest_mode_slope_cm-1_per_GPa": 5.6, "highest_mode_gruneisen_parameter": 1.78, "least_gruneisen_parameter_of_modes_from_50_cm-1": 0.8, "modes": [{"frequency_cm-1": 75, "symmetry": "E2g", "allowed_in": "Raman", "gruneisen_parameter": 1.5, "slope_cm-1_per_GPa": 1.3, "kinetic_energy_and_motion": "La 71%, Ge 29%"}, {"frequency_cm-1": 78, "symmetry": "B1g", "allowed_in": "neither Raman nor infrared", "gruneisen_parameter": 1.6, "slope_cm-1_per_GPa": 1.4, "kinetic_energy_and_motion": "La 71%, Ge 29%"}, {"frequency_cm-1": 116, "symmetry": "E1u", "allowed_in": "infrared", "gruneisen_parameter": 1.6, "slope_cm-1_per_GPa": 2.1, "kinetic_energy_and_motion": "La 51%, Ge 29%, V 19%"}, {"frequency_cm-1": 137, "symmetry": "A2u", "allowed_in": "infrared", "gruneisen_parameter": 2.3, "slope_cm-1_per_GPa": 3.6, "kinetic_energy_and_motion": "La 65%, Ge 22%"}, {"frequency_cm-1": 137, "symmetry": "A2g", "allowed_in": "neither Raman nor infrared", "gruneisen_parameter": 0.8, "slope_cm-1_per_GPa": 1.2, "kinetic_energy_and_motion": "Ge 100%"}, {"frequency_cm-1": 143, "symmetry": "E1g", "allowed_in": "Raman", "gruneisen_parameter": 1.6, "slope_cm-1_per_GPa": 2.6, "kinetic_energy_and_motion": "Ge 100%"}, {"frequency_cm-1": 144, "symmetry": "E2u", "allowed_in": "neither Raman nor infrared", "gruneisen_parameter": 1.1, "slope_cm-1_per_GPa": 1.7, "kinetic_energy_and_motion": "Ge 90%"}, {"frequency_cm-1": 149, "symmetry": "B1u", "allowed_in": "neither Raman nor infrared", "gruneisen_parameter": 0.8, "slope_cm-1_per_GPa": 1.4, "kinetic_energy_and_motion": "Ge 100%"}, {"frequency_cm-1": 161, "symmetry": "E2g", "allowed_in": "Raman", "gruneisen_parameter": 1.6, "slope_cm-1_per_GPa": 3.0, "kinetic_energy_and_motion": "Ge 82%, La 18%"}, {"frequency_cm-1": 164, "symmetry": "B1g", "allowed_in": "neither Raman nor infrared", "gruneisen_parameter": 2.0, "slope_cm-1_per_GPa": 3.8, "kinetic_energy_and_motion": "Ge 71%, La 29%"}, {"frequency_cm-1": 187, "symmetry": "B2u", "allowed_in": "neither Raman nor infrared", "gruneisen_parameter": 1.47, "slope_cm-1_per_GPa": 3.1, "kinetic_energy_and_motion": "V 70%, Ge 30%"}, {"frequency_cm-1": 197, "symmetry": "E1u", "allowed_in": "infrared", "gruneisen_parameter": 1.03, "slope_cm-1_per_GPa": 2.3, "kinetic_energy_and_motion": "Ge 79%"}, {"frequency_cm-1": 209, "symmetry": "A2u", "allowed_in": "infrared", "gruneisen_parameter": 2.07, "slope_cm-1_per_GPa": 4.9, "kinetic_energy_and_motion": "V 75%, Ge 24%; stretches V–Ge"}, {"frequency_cm-1": 216, "symmetry": "E2g", "allowed_in": "Raman", "gruneisen_parameter": 1.44, "slope_cm-1_per_GPa": 3.5, "kinetic_energy_and_motion": "Ge 89%; stretches Ge–Ge"}, {"frequency_cm-1": 243, "symmetry": "E2u", "allowed_in": "neither Raman nor infrared", "gruneisen_parameter": 2.23, "slope_cm-1_per_GPa": 6.2, "kinetic_energy_and_motion": "V 90%; stretches V–Ge"}, {"frequency_cm-1": 252, "symmetry": "A1g", "allowed_in": "Raman", "gruneisen_parameter": 1.24, "slope_cm-1_per_GPa": 3.5, "kinetic_energy_and_motion": "Ge 100%; stretches Ge–Ge"}, {"frequency_cm-1": 257, "symmetry": "E1u", "allowed_in": "infrared", "gruneisen_parameter": 1.98, "slope_cm-1_per_GPa": 5.8, "kinetic_energy_and_motion": "V 61%, Ge 39%; stretches V–Ge"}, {"frequency_cm-1": 277, "symmetry": "B2u", "allowed_in": "neither Raman nor infrared", "gruneisen_parameter": 1.78, "slope_cm-1_per_GPa": 5.6, "kinetic_energy_and_motion": "Ge 70%, V 30%; stretches V–Ge and Ge–Ge"}], "bulk_modulus_GPa": 88, "percent_change_of_axes_for_1_percent_of_volume": {"a": 0.27, "c": 0.46}}, "ground_state": {"method": "r²SCAN", "program": "dft", "energy_above_hull_meV_per_atom": 0, "magnetic_order": "antiferromagnetic"}, "notes_on_the_results": {"notes": ["If it's really a metal, free electrons largely hide the infrared lines.", "A separate calculation of its harmonic spectrum, by frozen waves, found no imaginary mode at its own wavevectors."]}, "run_times": {"this_property": ["r²SCAN relaxation in a fixed cell, 5 runs (10 atoms, 576 k-points, spin-polarised): from 14 s (1 step) to 35 s (3 steps) on 16 vCPUs (AMD EPYC), summing to 1.9 min.", "r²SCAN finite-difference Γ-point phonons with their ground state, 3 runs (10 atoms, 576 k-points, spin-polarised): 7.8 to 8.1 min each on 16 vCPUs (AMD EPYC), summing to 24 min.", "Together these used 6.8 vCPU-hours."]}}